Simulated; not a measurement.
{"formula": "Y4CP", "space_group": "C2/c", "property": "plasma frequency and Fermi velocity", "method": {"name": "r²SCAN+rVV10", "program": "The DFT code and BoltzTraP2 26.3.1", "known_error": "In our tests on 28 metals, its plasma frequencies missed the measured ones by 13% in the median and were mostly too high, most of all in the magnets Fe and FeSn, at 1.7 and 2.6 times the measured."}, "notes": ["BoltzTraP2 interpolated the bands from 556 irreducible k-points. The sums over the Fermi surface are at 300 K, without spin–orbit coupling. The plasma frequency is Drude's, unscreened. All electrons are taken to have one mean free path λ, which isn't calculated. Correlations that make electrons heavier are left out.", "These are the figures of the magnetic order that is given, and can change much with that order."], "caution": "The crystal's structure or ground state is in some doubt; see the notes after the results.", "structure": {"cell": {"a": 7.649, "b": 14.853, "c": 6.463, "beta": 124.89}, "sites": [["Y", "8f", 0.2119, 0.1847, 0.2347], ["Y", "8f", 0.2263, 0.0557, 0.7225], ["C", "4e", 0, 0.0641, 0.25], ["P", "4e", 0, 0.5733, 0.25]], "relaxed_in": "r²SCAN+rVV10", "starting_structure": "a calculated one from the Alexandria database"}, "values": {"plasma_frequency_eV": 1.66, "rms_fermi_velocity_1e5_m_per_s": 2.2, "resistivity_times_mean_free_path_1e-16_ohm_m2": 42.3, "lowest_plasma_frequency_eV": 1.15, "highest_plasma_frequency_eV": 1.98, "resistivity_times_mean_free_path_along_best_axis_1e-16_ohm_m2": 30.5, "resistivity_times_mean_free_path_along_worst_axis_1e-16_ohm_m2": 78.3, "spin_polarisation_of_current_percent": 12}, "ground_state": {"method": "r²SCAN+rVV10", "program": "dft", "energy_above_hull_meV_per_atom": 72, "magnetic_order": "ferromagnetic", "kind_of_order_is_decided_in_this_method": false}, "notes_on_the_results": {"notes": ["The plasma frequency is 1.98 eV at 2° from a, 1.73 at 2° from the normal to the ab plane and 1.15 along b, with a root mean square of 1.66.", "The resistivity times λ is 30.5 × 10⁻¹⁶ Ω m² along a, 39.4 normal to the ab plane and 78.3 along b, with a harmonic mean of 42.3.", "The mean plasma frequency is 1.24 eV for the majority spin and 1.10 eV for the minority spin, which add in squares. In these sums the two spins have 0.34 and 0.21 states per eV and atom, with root-mean-square velocities of 2.10 and 2.35 × 10⁵ m/s. With one relaxation time, the current's spin polarisation is 12%, in favour of the majority spin.", "The remaining notes are on the crystal's structure and ground state.", "The magnetic order is undecided, since a rougher run with opposed spins, which are slight within the atomic spheres, ended near or below parallel spins and wasn't followed up. DFT often gives a metal weak moments that the real one lacks, so this one's may not be real."]}, "run_times": {"this_property": ["r²SCAN+rVV10 single point with band energies, 5 runs (12 atoms, 320 k-points, spin-polarised): from 37 s (bands at 75 k-points) to 61 s (bands at 320 k-points) on 16 vCPUs (AMD EPYC), summing to 4.3 min.", "BoltzTraP2, band interpolation and Boltzmann transport, 3 runs (12 atoms): from 3 s (12 bands, 75 irreducible k-points) to 4 s (12 bands, 556 irreducible k-points) on 4 vCPUs (Intel Xeon), summing to 11 s.", "Together these used 69 vCPU-minutes."]}}